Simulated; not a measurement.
{"formula": "CaV2O4", "space_group": "P2_1/c", "property": "a calculation that gave no result", "of": {"calculation": "magnetocrystalline anisotropy", "settings": {"functional": "r2SCAN", "self-consistent": false}}, "method": {"name": "magnetocrystalline anisotropy, for the crystal as relaxed in r²SCAN+U (U = 1 eV on V)", "program": "dft"}, "notes": ["The remaining notes are on the crystal's structure and ground state.", "In our tests on oxides, the gap in r²SCAN with a U missed measured ones by 0.5 eV on average, and was about as often too wide as too narrow.", "r²SCAN+U can choose the wrong magnetic order, or give one to a crystal that really has none.", "With a U, an order of the d orbitals can distort a crystal far more than it really does."], "structure": {"cell": {"a": 3.021, "b": 10.671, "c": 9.198, "beta": 90.84}, "sites": [["Ca", "4e", 0.2404, 0.154, 0.244], ["V", "4e", 0.2499, 0.1118, 0.5664], ["V", "4e", 0.2563, 0.6048, 0.581], ["O", "4e", 0.2225, 0.2188, 0.9782], ["O", "4e", 0.2484, 0.5725, 0.0819], ["O", "4e", 0.2583, 0.5253, 0.3835], ["O", "4e", 0.271, 0.6632, 0.7907]], "relaxed_in": "r²SCAN+U (U = 1 eV on V)", "starting_structure": "a measured one from the Crystallography Open Database"}, "ground_state": {"method": "r²SCAN+U", "program": "dft", "energy_above_hull_meV_per_atom": 0, "magnetic_order": "antiferromagnetic"}, "notes_on_the_results": {"notes": ["The anisotropy is not settled, since the spins' response to spin–orbit coupling comes out unstable. An unstable response may be the method's fault, or the calculated collinear order may be no minimum.", "The remaining notes are on the crystal's structure and ground state.", "The crystal's relaxation began in space group Pnma with 28 atoms in the primitive cell, and didn't keep that symmetry.", "Only estimates put some other structures of this formula higher, so one may still be lower. They rest partly on stored DFT results in the DFT code's r²SCAN+U, and partly on structures that a learned potential relaxed, and DFT didn't."]}, "run_times": {"this_calculation": ["r²SCAN single point with force-theorem magnetic anisotropy, stopped by an error, 3 runs (56 atoms, 20 k-points, spin-polarised): 2.9 to 5.1 min each on 16 vCPUs, summing to 11 min."]}}